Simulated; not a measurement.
{"formula": "Fr2PaI6", "space_group": "Fm-3m", "property": "magnetic ordering temperature, exchange couplings and magnons", "method": {"name": "r²SCAN+rVV10 fit to collinear orders' energies, with a classical Monte Carlo", "program": "The DFT code and UppASD 6.0.2", "known_error": "Our tests had too few crystals with such spins to give its error."}, "notes": ["The couplings are from the energies of collinear orders, with the relaxed crystal held. 8 runs were made, in cells of up to 36 atoms. The k-meshes have 6 to 18 points.", "The Curie–Weiss temperature is much rougher than an ordering temperature, and can have the wrong sign where couplings compete.", "With the same couplings, quantum spins S would have mean-field and Curie–Weiss temperatures (S + 1)/S times as large as these classical ones.", "The remaining notes are on the crystal's structure and ground state.", "Nearly all the compounds of Fr from which the hull is built are copies of like elements' compounds, so a missing competing phase is likelier than usual.", "Few compounds of Pa have been made, so a missing competing phase is likelier than usual.", "A partly filled 5f shell has several states in r²SCAN, and a calculation can end in one that is up to 0.1 eV per atom above the lowest, with another gap and another ranking of the magnetic orders.", "r²SCAN puts the filled 5f levels of protactinium too high and the empty ones too low, so the real gap may be much wider than r²SCAN's, as it was by 1.5 to 2 eV in our tests of three dioxides.", "With spin–orbit coupling a gap in r²SCAN+rVV10 is usually too narrow, so it needn't be nearer the real one than the gap without.", "r²SCAN+rVV10 can choose the wrong magnetic order, or give one to a crystal that really has none."], "caution": "Some of these results are doubtful; see the notes after them.", "structure": {"cell": {"a": 11.926}, "sites": [["Fr", "8c", 0.25, 0.25, 0.25], ["Pa", "4a", 0, 0, 0], ["I", "24e", 0.2536, 0, 0]], "relaxed_in": "r²SCAN+rVV10", "starting_structure": "a guess, made by putting other elements into another crystal's structure, with its cell estimated from like compounds, by learned potentials and a fit to DFT's volumes"}, "values": {"neel_temperature_K": null}, "ground_state": {"method": "r²SCAN+rVV10", "program": "dft", "energy_above_hull_meV_per_atom": 0, "magnetic_order": "antiferromagnetic"}, "notes_on_the_results": {"notes": ["Because of the f moments of Pa, none of the figures below is given as a value.", "They are fitted to E = −Σ J e·e over pairs of unit vectors, so a positive J favours parallel spins. There is 1 coupling, out to 8.4 Å, which takes in those of longer bonds. The fit misses the energies by 0.00 meV per spin, where those energies span 0.58 meV per spin. The spins are Pa 1.0 μB, by the orders' net moments. Spin–orbit coupling is left out, and the functional describes the f moments of Pa badly, so what follows may be far from the truth.", "The chief couplings in meV, each with the first atom's number of such neighbours and how their spins lie: Pa–Pa −0.07 (12 at 8.43 Å, 67% opposed).", "All of one atom's couplings add up to: Pa +0.29 meV. In such a sum each counts as positive where it favours this order. In the model, parallel spins lie 0.58 meV per spin above this order, with the structure held.", "In the model this order is stable against every small turn, so no spiral, canting or other order lies lower.", "In a classical Monte Carlo (UppASD) it orders at 0.37 K, against 1.1 K in mean field. In two directions or three the order has next to no stiffness against a slow twist, since its couplings are weak there, or cancel. The Monte Carlo's figure then rests on what little holds the order together, and on the shape of the sample that was simulated, so it isn't given as a value. Whether and where the real crystal orders would also depend on quantum fluctuations and on the anisotropy, which is left out. The Curie–Weiss temperature is −3.4 K for these classical spins.", "Magnons, by UppASD's linear spin-wave theory without anisotropy: their band is 1.2 meV wide, and long waves travel at 1.0 km/s in the fastest direction. The long waves' speed in the slowest direction couldn't be settled. But the long waves depend too much on distant couplings for that to be given as a value.", "The remaining notes are on the crystal's structure and ground state.", "The ground state's moments on protactinium are the spins alone, without the orbital moments that spin–orbit coupling brings. The real moments on protactinium, and their order, may be quite different, or they may vanish.", "The spins lie 8.4 Å or more apart and hardly couple, so they would be paramagnetic at all but the lowest temperatures.", "The ground state's band edges weren't searched for again with spin–orbit coupling, so its gap with that may be too wide."]}, "run_times": {"this_property": ["r²SCAN+rVV10 single point, 4 runs (18 atoms, spin-polarised): from 2.2 min (18 k-points) to 3.4 min (16 k-points) on 4 vCPUs (Intel Xeon), summing to 12 min.", "r²SCAN+rVV10 single point, 4 runs (36 atoms, spin-polarised): from 54 s (9 k-points) to 3.5 min (6 k-points) on 16 vCPUs, summing to 7.5 min.", "UppASD, classical Heisenberg Monte Carlo temperature scan with the model's ground state and spin waves (2 spins and 12 couplings per cell, supercells of some thousands of spins): 20 s on 16 vCPUs (Intel Xeon).", "Together these used 2.9 vCPU-hours."]}}